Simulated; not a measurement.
{"formula": "CdS0.75Te0.25", "space_group": "P6_3mc", "property": "random alloy", "of": {"alloy": "CdS1-xTex", "x": 0.25}, "method": {"name": "r²SCAN+rVV10 on a special quasirandom cell of 80 atoms, at 0 K and without the entropy of mixing; the gap is HSE06's without spin–orbit coupling, self-consistent on one k-point, plus what a dense mesh adds in the end members, and with degenerate band edges averaged", "program": "The DFT code, and icet 4.0 for the arrangement", "known_error": "In our tests on 14 alloys of tetrahedral semiconductors, the gap (with spin–orbit coupling, where that was calculated) was on average 0.2 eV narrower than the measured one (mostly at low temperature); outside the nitrides the bowing was on average 0.1 eV off, and usually too small; and six alloys' interaction parameters lay on average 0.03 eV from those fitted to phase diagrams, usually above."}, "notes": ["The distances are means over each shared site's 4 nearest atoms.", "The formation energy is relative to hcp Cd, orthorhombic S₈ and trigonal Te."], "structure": {"cell": {"a": 4.252, "c": 6.934}, "sites": [["Cd", "2b", "1/3", "2/3", 0], [{"S": 0.75, "Te": 0.25}, "2b", "1/3", "2/3", 0.376]], "relaxed_in": "r²SCAN+rVV10", "starting_structure": "one between the relaxed CdS and CdTe, both begun in the structure of CdS, which is a measured one from the Crystallography Open Database"}, "values": {"band_gap_eV": 1.72, "band_gap_with_spin_orbit_eV": 1.57, "gap_type": "direct", "valence_top_at": "Γ", "conduction_bottom_at": "Γ", "bowing_at_this_x_eV": 1.88, "bowing_with_spin_orbit_eV": 2.3, "end_members_gaps_in_this_structure_eV": {"CdS": 2.23, "CdTe": 1.61}, "mixing_energy_meV_per_atom": 22.4, "interaction_parameter_eV_per_shared_site": 0.238, "formation_energy_eV_per_atom": -0.696, "density_g_per_cm3": 5.15, "volume_Å3_per_atom": 27.14, "volume_above_vegards_law_percent": -0.4, "mean_nearest_neighbour_distances_Å": {"Cd–S": 2.55, "Cd–Te": 2.78}}, "ground_state": {"method": "r²SCAN+rVV10", "program": "dft", "energy_above_hull_meV_per_atom": 22}, "notes_on_the_results": {"notes": ["The gap with spin–orbit coupling is HSE06's, less the 0.15 eV that the coupling takes from r²SCAN+rVV10's gap in this cell.", "The structure is the supercell's average, in CdS's symmetry, and the atoms lie up to 0.44 Å from its sites. A learned potential took the relaxation's first steps, and DFT finished it.", "Another structure of this formula, one from Alexandria in space group R3m, lies 16 meV per atom above the crystal."]}, "run_times": {"this_property": ["r²SCAN+rVV10 single point, 6 runs (4 atoms): from 6 s (486 k-points) to 28 s (160 k-points) on 4 vCPUs, summing to 85 s.", "r²SCAN+rVV10 relaxation, 2 runs (4 atoms): 16 s (144 k-points, 4 steps) and 30 s (75 k-points, 7 steps) on 4 vCPUs.", "r²SCAN+rVV10 relaxation (80 atoms, 2×2×2 k-mesh, 4 steps): 17 min on 16 vCPUs (Intel Xeon).", "r²SCAN+rVV10 single point with band energies, 6 runs (4 atoms): from 5 s (75 k-points, bands at 3 k-points) to 15 s (20 k-points, bands at 1 k-point) on 4 vCPUs, summing to 57 s.", "r²SCAN+rVV10 single point with band energies (80 atoms, 1 k-point, bands at 1 k-point): 57 s on 16 vCPUs (AMD EPYC).", "The learned potential PET-MAD, first guess at the structure, which DFT may not use (4 atoms): 12 s on 4 vCPUs (AMD EPYC).", "The learned potential PET-MAD, relaxations of the shaken end members, with the choice of their supercell (80 atoms): 43 s on 4 vCPUs (AMD EPYC).", "HSE06 single point with band energies, 4 runs (4 atoms, bands at 1 k-point): from 11 s to 29 s (both of those: 20 k-points) on 16 vCPUs (AMD EPYC), summing to 68 s.", "icet and the learned potential PET-MAD, search for a special quasirandom structure, and its relaxation to start DFT from (80 atoms): 44 s on 4 vCPUs (AMD EPYC).", "r²SCAN+rVV10+SOC single point with band energies, 2 runs (4 atoms, 20 k-points, bands at 1 k-point): 28 to 46 s each on 4 vCPUs (Intel Xeon).", "r²SCAN+rVV10+SOC single point with band energies (80 atoms, 1 k-point, bands at 1 k-point): 59 min on 16 vCPUs (Intel Xeon).", "HSE06 single point with unfolded bands (80 atoms, 1 k-point, bands at 1 k-point): 5.8 min on 32 vCPUs (AMD EPYC).", "Together these used 24 vCPU-hours.", "Its runs, timed or not, include those on its pure end members."]}}